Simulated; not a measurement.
{"formula": "Ti3O5(OH)2", "space_group": "C2/m", "property": "Seebeck coefficient against doping and temperature", "of": {"carriers": "holes"}, "method": {"name": "Boltzmann equation at a constant relaxation time, on r²SCAN's bands with spin–orbit coupling and without rVV10", "program": "The DFT code and BoltzTraP2 26.3.1", "known_error": "In our only tests with gaps over 1 eV in r²SCAN, on three oxides and TiCoSb, whose gaps reach 2.2 eV, it fell short of all 14 measured coefficients, typically by a third. Our checks add no k-points between the lines that a note describes, so a value can occasionally be off by several times what they show, above all where many bands cross near an edge, as in a supercell."}, "notes": ["Each mass is that of one parabolic band with as many holes and the same conductivity or Seebeck coefficient.", "The values without an axis are for grains of all orientations side by side. In so low a symmetry the axes are the conductivity's principal ones, which are found anew at each doping and temperature.", "While one sign of carrier conducts, the coefficient depends on how the relaxation time changes with energy, and not on its length. The second set of values has scattering in proportion to the density of states, which in doped crystals missed measurements by more, nearly always falling short, and sometimes had the wrong sign.", "Doping only moves the Fermi level in the static crystal's bands, which is crude at 10²¹ per cm³. Phonon drag and polarons are left out, and whether the crystal can be so doped or so heated isn't calculated.", "The remaining notes are on the crystal's structure and ground state.", "In a wide-gap oxide of Ti, V, Nb, Ta, Mo or W, the gap in r²SCAN+rVV10 is typically 0 to 15% below the measured edge of absorption, by our tests."], "caution": "Some of these results are doubtful; see the notes after them.", "structure": {"cell": {"a": 15.793, "b": 3.724, "c": 9.412, "beta": 98.29}, "sites": [["Ti", "4i", 0.1229, 0, 0.349], ["Ti", "4i", 0.1736, 0, 0.0172], ["Ti", "4i", 0.2286, 0, 0.7162], ["O", "4i", 0.0131, 0, 0.3581], ["O", "4i", 0.0779, 0, 0.1165], ["O", "4i", 0.133, 0, 0.8322], ["O", "4i", 0.1695, 0, 0.545], ["O", "4i", 0.2393, 0, 0.244], ["O", "4i", 0.2936, 0, 0.9545], ["O", "4i", 0.3467, 0, 0.6699], ["H", "4i", 0.0163, 0, 0.104], ["H", "4i", 0.044, 0, 0.6983]], "relaxed_in": "r²SCAN+rVV10", "starting_structure": "a calculated one from the Materials Project"}, "values": {"net_doping_per_cm3": [1e+18, 1e+19, 1e+20, 1e+21], "seebeck_coefficient_microvolt_per_K": {"300 K": [782, 584, 386, 192], "600 K": [842, 643, 445, 246], "900 K": [876, 678, 479, 281]}, "seebeck_coefficient_with_scattering_by_density_of_states_microvolt_per_K": {"300 K": [737, 539, 341, 155], "600 K": [853, 655, 457, 266], "900 K": [906, 707, 509, 314]}, "seebeck_coefficient_by_axis_microvolt_per_K": {"best conducting": {"300 K": [777, 579, 381, 190], "600 K": [855, 656, 458, 262], "900 K": [895, 696, 498, 301]}, "second": {"300 K": [773, 574, 377, null], "600 K": [null, null, null, null], "900 K": [null, null, null, null]}, "third": {"300 K": [null, null, null, null], "600 K": [824, 625, 427, 227], "900 K": [856, 658, 459, 260]}}, "conductivity_over_relaxation_time_1e18_per_ohm_m_s": {"300 K": [0.0024, 0.024, 0.24, 2.1], "600 K": [0.0013, 0.013, 0.13, 1.2], "900 K": [0.001, 0.01, 0.1, 0.97]}, "conductivity_over_relaxation_time_by_axis_1e18_per_ohm_m_s": {"best conducting": {"300 K": [0.0026, 0.026, 0.26, 2.2], "600 K": [0.0015, 0.015, 0.15, 1.4], "900 K": [0.0012, 0.012, 0.12, 1.2]}, "second": {"300 K": [0.0024, 0.024, 0.24, null], "600 K": [null, null, null, null], "900 K": [null, null, null, null]}, "third": {"300 K": [null, null, null, null], "600 K": [0.0012, 0.012, 0.12, 1.1], "900 K": [0.00081, 0.0081, 0.081, 0.77]}}, "fermi_level_below_the_valence_band_top_eV": {"300 K": [-0.19, -0.13, -0.07, 0.0], "600 K": [-0.43, -0.31, -0.19, -0.07], "900 K": [-0.68, -0.5, -0.32, -0.14]}, "conductivity_mass_in_electron_masses": {"300 K": [12, 12, 12, 14], "600 K": [21, 21, 21, 23], "900 K": [28, 28, 28, 29]}, "seebeck_mass_in_electron_masses": {"300 K": [9.3, 9.3, 9.3, 8.9], "600 K": [7.4, 7.4, 7.4, 7.1], "900 K": [6.4, 6.4, 6.4, 6.3]}, "highest_power_factor_over_relaxation_time_1e10_W_per_m_K2_s": {"300 K": 7.6, "600 K": 7.6, "900 K": 7.7}, "doping_at_that_power_factor_per_cm3": {"300 K": 1e+21, "600 K": 1e+21, "900 K": 1e+21}, "seebeck_coefficient_at_that_power_factor_microvolt_per_K": {"300 K": 192, "600 K": 246, "900 K": 281}, "gap_of_these_bands_eV": 3.54}, "ground_state": {"method": "r²SCAN+rVV10", "program": "dft", "energy_above_hull_meV_per_atom": 89, "magnetic_order": "none"}, "notes_on_the_results": {"notes": ["The holes are so heavy that they may hop rather than move in bands, which the calculation assumes.", "The bands have a gap of 3.54 eV, against a gap of 3.54 eV without spin–orbit coupling.", "Within 0.3 eV of their top, the valence bands have maxima at a point near k = (0.22, 0.13, 0.21) (2 valleys), at a point near k = (0.99, 0.34, 0) (2 valleys, 0.04 eV lower), at a point near k = (0.11, 0.35, −0.12) (2 valleys, 0.15 eV lower) and at the zone-boundary point k = (0, 0, 0.5) (one valley, 0.27 eV lower). Here k is in the reciprocal axes of the conventional cell. Valleys with a barrier of under 15 meV between them count as one. Where two bands cross, the interpolation can make the crossing look like a valley.", "The sums count the calculated bands' states within 1.2 eV of the band edges, with BoltzTraP2's limit on the Fermi function's argument (fd._FD_XMAX) set to 60. For the second set, our script finds the mean squared velocity at each energy in bins of 0.005 meV, on up to eight randomly shifted k-meshes.", "BoltzTraP2 interpolated the bands from 279 k-points that symmetry leaves distinct, and misses further points near the edges by about 1 meV. The crystal's lattice planes lie up to 9.3 Å apart, so each k-point near a band edge was put on a line of 12 across the zone, at right angles to those planes. As a check, the sums were repeated with lines of half as many, and with a Fourier series that is smoother from one line to the next, each time with other random shifts. That changes the given tables of Seebeck coefficients and conductivities by 4% or less, with a coefficient's size taken as at least 86 μV/K and at most 500. Any that it changes by over 5%, or doesn't give, is null, as is an axis's coefficient wherever its conductivity is. So is any mass or power factor that rests on one, or itself changes by over 10%, or whose best doping isn't settled.", "The highest power factor is sought among the dopings of 10¹⁷ to 10²¹ per cm³ that give the coefficient the carriers' own sign, and leave the Fermi level within 0.5 eV of the gap. At 300, 600 and 900 K it is still rising at one of those limits.", "The remaining notes are on the crystal's structure and ground state.", "Another structure of this formula, one from the Materials Project in space group Cm, lies 38 meV per atom below the crystal."]}, "run_times": {"this_property": ["r²SCAN single point (24 atoms, 36 k-points): 11 s on 4 vCPUs (AMD EPYC).", "r²SCAN single point (24 atoms, 144 k-points): 12 s on 16 vCPUs (AMD EPYC).", "r²SCAN single point with band energies, 2 runs (24 atoms, 36 k-points): 9 s (bands at 46 k-points) and 11 s (bands at 89 k-points) on 16 vCPUs (AMD EPYC).", "r²SCAN single point with band energies (24 atoms, 36 k-points, bands at 15 k-points): 11 s on 4 vCPUs (AMD EPYC).", "r²SCAN+SOC single point with band energies, 2 runs (24 atoms, 36 k-points): 41 s (bands at 43 k-points) and 73 s (bands at 101 k-points) on 16 vCPUs (Intel Xeon).", "r²SCAN+SOC single point with band energies (24 atoms, 36 k-points, bands at 181 k-points): 2.7 min on 16 vCPUs (Intel Xeon).", "BoltzTraP2, band interpolation and Boltzmann transport, 3 runs (24 atoms, 25 bands): from 29 s (144 irreducible k-points) to 33 s (279 irreducible k-points) on 4 vCPUs (AMD EPYC), summing to 92 s.", "BoltzTraP2, band interpolation and search for valleys (24 atoms, 25 bands, 104 irreducible k-points): 3 s on 4 vCPUs (AMD EPYC).", "Together these used 89 vCPU-minutes."]}}